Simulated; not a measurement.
{"formula": "Ba2V3F10", "space_group": "C2/m", "property": "refractive index and optical absorption", "method": {"name": "r²SCAN+U by independent particles, moved to HSE06's gap, without excitons, local fields, phonons or spin–orbit coupling", "program": "dft", "known_error": "We have no test on magnets, and in our tests on 54 other crystals with direct gaps over 1.2 eV, it missed the refractive index measured below the gap by 3% on average."}, "notes": ["In a magnet one shift for all transitions is crude, and those within an ion's own shell, which colour many such crystals, are missing. Its magnetic order, with its orbitals, has less symmetry than the given structure, and so adds to any difference between polarisations. Domains, or warmth, would average that part out.", "The onsets share the error of HSE06's gap. In our tests on 44 magnetic insulators of 3d metals, HSE06 missed the measured gap, mostly an edge of absorption, by 0.7 eV on average, and was usually too wide.", "The remaining notes are on the crystal's structure and ground state.", "In our tests on five chlorides and bromides, the gap in r²SCAN with a U was up to 1.5 eV too narrow. We have tested no fluoride, whose gap may be several eV too narrow.", "r²SCAN+U can choose the wrong magnetic order, or give one to a crystal that really has none."], "values": {"refractive_index_at_long_wavelengths": 1.58, "electronic_permittivity": 2.51, "refractive_index_at_589_nm": 1.6, "refractive_index_at_589_nm_by_polarisation": {"nearly perpendicular to the ab plane": 1.59, "at 17° from a": 1.6, "at 15° from b": 1.6}, "birefringence_at_long_wavelengths": 0.011, "birefringence_at_589_nm": 0.012, "abbe_number": 59, "onset_of_direct_absorption_at_1_per_μm_eV": 4.65, "onset_above_band_gap_eV": 0.7, "onset_of_direct_absorption_at_10_per_μm_eV": 5.77, "direct_absorption_at_589_nm_per_μm": 0, "efficiency_of_an_ideal_solar_cell_0.5_μm_thick_by_direct_absorption_percent": 0.0}, "structure": {"cell": {"a": 18.862, "b": 6.108, "c": 7.894, "beta": 111.04}, "sites": [["Ba", "4i", 0.1144, 0, 0.7184], ["Ba", "4i", 0.2191, 0, 0.3205], ["V", "4g", 0, 0.2432, 0], ["V", "4i", 0.3209, 0, 0.9775], ["V", "4i", 0.4262, 0, 0.5362], ["F", "4e", 0.25, 0.25, 0], ["F", "4h", 0, 0.2599, 0.5], ["F", "4i", 0.0141, 0, 0.1913], ["F", "4i", 0.2604, 0, 0.7059], ["F", "4i", 0.3674, 0, 0.2574], ["F", "4i", 0.483, 0, 0.8145], ["F", "8j", 0.1144, 0.232, 0.035], ["F", "8j", 0.1511, 0.2586, 0.4766]], "relaxed_in": "r²SCAN+U (U = 1 eV on V)", "starting_structure": "a calculated one from the Alexandria database"}, "ground_state": {"method": "r²SCAN+U", "program": "dft", "energy_above_hull_meV_per_atom": 0, "magnetic_order": "antiferromagnetic"}, "notes_on_the_results": {"notes": ["Every transition is moved up by 0.91 eV, which makes the least direct gap 3.97 eV, as in HSE06. That is also its band gap, to within 0.02 eV.", "The transition across r²SCAN+U's least direct gap, at Γ, is forbidden or nearly so: its Kane energy 2|p|²/m is under 0.01 eV. No transition at that point up to 3.0 eV higher has a mean Kane energy of 1 eV.", "Direct absorption that is under 1 per μm, but can still matter in a thick piece, begins at the least direct gap of 3.97 eV.", "Some polarisation reaches 1 per μm at 4.61 eV, and at 4.75 eV all of them do, a spread of 0.13 eV. The first polarisation lies at 26° from a and the last at 44° from c, 75° apart.", "Up to 11 eV, the mean ε₂, smoothed by 0.1 eV, has a peak of 0.63 at 5.9 eV."]}, "run_times": {"this_property": ["HSE06 single point with band energies (30 atoms, 18 k-points, bands at 6 k-points, spin-polarised): 1.8 min on 16 vCPUs (AMD EPYC).", "r²SCAN+U single point with independent-particle optics (30 atoms, 96 k-points, 48-point k-mesh for the optics, 270 bands, k·p interpolation between the k-points, spin-polarised): 4.0 min on 16 vCPUs (AMD EPYC).", "r²SCAN+U single point with independent-particle optics (30 atoms, 96 k-points, 1 k-point for the optics, 98 empty bands, spin-polarised): 4.8 min on 16 vCPUs (AMD EPYC).", "Together these used 2.8 vCPU-hours."]}}